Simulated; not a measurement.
{"formula": "HfTi5Pd6", "space_group": "Cmmm", "property": "magnetic ground state among collinear orders", "method": {"name": "r²SCAN", "program": "dft", "known_error": "On metals with no moment on V to Ni or in an f shell in our tests, it told rightly whether a magnet has a net moment or is an antiferromagnet in 4 of 7, gave moments to 7 of 18 that have no magnetic order, and made weak magnets' moments several times too large. Its competing phases and elements may have used any of our builds. Put on one zero, their energies agreed within 0.13 meV per atom in nine of ten, but about one magnetic run in fifty ended in another state."}, "notes": ["The moments are spins alone, and a site's is that within a sphere whose radius is about 0.4 of its atom's shortest bond.", "A label such as Ti1 counts that element's sites, in the structure's order.", "The values with spin–orbit coupling rest on a further run, with no atom moved and the spins started along c. All the others leave it out.", "The polarisation is averaged over about 0.1 eV.", "r²SCAN can give a metal moments that are too large, or that the real one lacks, and can choose the wrong order."], "caution": "Some of these results are doubtful; see the notes after them.", "values": {"magnetic_order": "ferrimagnetic", "kind_of_order_is_decided_in_this_method": false, "net_moment_μB_per_formula_unit": 0.32, "magnetisation_T": 0.02, "site_moments_μB": {"Hf": -0.13, "Ti1": 0.66, "Ti2": -0.74, "Ti3": 0.63}, "spin_polarisation_at_fermi_level_percent": 1, "with_spin_orbit": {"sizes_of_spin_moments_μB": {"Ti": {"from": 0.61, "to": 0.74}}, "net_spin_moment_μB_per_formula_unit": 0.25}, "without_it_on_the_same_k_points": {"sizes_of_spin_moments_μB": {"Ti": {"from": 0.61, "to": 0.74}}, "net_spin_moment_μB_per_formula_unit": 0.24}, "list_of_orders": [{"order": "the ground state's order (spins opposed in none of the Ti2–Ti2 pairs at 2.71 Å, none of the Ti1–Ti3 pairs at 2.85 Å, none of the Ti3–Ti3 pairs at 2.88 Å, all of the Ti2–Ti3 pairs at 3.87 Å and none of the Ti3–Ti3 pairs at 4.02 Å)", "energy_meV_per_magnetic_atom": -9.2}, {"order": "spins opposed in none of the Ti2–Ti2 pairs at 2.71 Å, none of the Ti1–Ti3 pairs at 2.85 Å, none of the Ti3–Ti3 pairs at 2.88 Å, half of the Ti2–Ti3 pairs at 3.87 Å and none of the Ti3–Ti3 pairs at 4.02 Å", "energy_meV_per_magnetic_atom": -4.5}, {"order": "parallel spins", "energy_meV_per_magnetic_atom": 0}, {"order": "spins opposed in all of the Ti2–Ti2 pairs at 2.71 Å, none of the Ti1–Ti3 pairs at 2.85 Å, none of the Ti3–Ti3 pairs at 2.88 Å, half of the Ti2–Ti3 pairs at 3.87 Å and none of the Ti3–Ti3 pairs at 4.02 Å", "energy_meV_per_magnetic_atom": 13.6}]}, "structure": {"cell": {"a": 4.055, "b": 12.133, "c": 7.734}, "sites": [["Hf", "2a", 0, 0, 0], ["Ti", "2d", 0, 0, 0.5], ["Ti", "4i", 0, 0.3239, 0], ["Ti", "4j", 0, 0.3344, 0.5], ["Pd", "4l", 0, 0.5, 0.2509], ["Pd", "8n", 0, 0.1671, 0.2554]], "relaxed_in": "r²SCAN", "starting_structure": "a calculated one from the Alexandria database"}, "ground_state": {"method": "r²SCAN", "program": "dft", "energy_above_hull_meV_per_atom": 62}, "notes_on_the_results": {"notes": ["By their coarse meshes of k-points, the list's energies can be several meV off.", "The magnetic order is undecided, since the lowest states are too close to rank with confidence. One of them has opposed spins and no net moment, and the values are for another. Spins are parallel out to 2.88 Å, and opposed in all of the Ti2–Ti3 pairs at 3.87 Å and in none of the Ti3–Ti3 pairs at 4.02 Å.", "This is the lowest state found from 29 collinear starts. The list's distances and energies, per Ti, are from rougher runs with fewer k-points, on the structure relaxed from parallel spins. With the full k-points, and relaxed only where that promised a gain, this state lies 6.7 meV per Ti below parallel spins. Relaxing this order promised next to no gain, so its structure is the one to which the parallel start relaxed. The list leaves out further states, from +3.0 up."]}}